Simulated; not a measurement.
{"formula": "MnNi3Al2", "space_group": "P-3m1", "property": "magnetic ground state among collinear orders", "method": {"name": "r²SCAN", "program": "dft", "known_error": "On metals of V to Ni other than oxides and halides in our tests, it told rightly whether a magnet has a net moment or is an antiferromagnet in 82 of 96, made strong magnets' net moments 14% too large on average, and gave moments to 13 of 22 that have no magnetic order. Its competing phases and elements may have used any of our builds. Put on one zero, their energies agreed within 0.13 meV per atom in nine of ten, but about one magnetic run in fifty ended in another state."}, "notes": ["The moments are spins alone, and a site's is that within a sphere whose radius is about 0.4 of its atom's shortest bond.", "A label such as Ni2 counts that element's sites, in the structure's order.", "Plain r²SCAN's moments in the antiferromagnetic metals that we tested were about right where the measured ones are large, but 1 to 2 μB too high where those are about 2 μB or less. Plain r²SCAN also gives moments, small or large, to many metals that have no magnetic order."], "caution": "Some of these results are doubtful; see the notes after them.", "values": {"magnetic_order": "antiferromagnetic", "kind_of_order_is_decided_in_this_method": true, "net_moment_μB_per_formula_unit": 0.0, "site_moments_μB": {"Mn": [3.61, -3.61], "Ni2": [0.55, -0.55]}, "list_of_orders": [{"order": "the ground state's order (spins opposed in none of the Mn–Mn pairs at 4.06 Å, all at 4.99 Å and none at 7.03 Å)", "energy_meV_per_magnetic_atom": -12.7}, {"order": "parallel spins", "energy_meV_per_magnetic_atom": 0}, {"order": "spins opposed in 2/3 of the Mn–Mn pairs at 4.06 Å, none at 4.99 Å and 1/3 at 7.03 Å", "energy_meV_per_magnetic_atom": 21}, {"order": "spins opposed in 2/3 of the Mn–Mn pairs at 4.06 Å, none at 4.99 Å and 2/3 at 7.03 Å", "energy_meV_per_magnetic_atom": 22}]}, "structure": {"cell": {"a": 4.056, "c": 5.006}, "sites": [["Mn", "1a", 0, 0, 0], ["Ni", "1b", 0, 0, 0.5], ["Ni", "2d", "1/3", "2/3", 0.1705], ["Al", "2d", "1/3", "2/3", 0.6708]], "relaxed_in": "r²SCAN", "starting_structure": "a calculated one from the Alexandria database"}, "ground_state": {"method": "r²SCAN", "program": "dft", "energy_above_hull_meV_per_atom": 10}, "notes_on_the_results": {"notes": ["By their coarse meshes of k-points, the list's energies can be several meV off.", "Spins are parallel out to 2.90 Å, and opposed in 1/3 of the Ni2–Ni2 pairs at 4.05 Å and in none of the Mn–Mn pairs at 4.06 Å.", "This is the lowest state found from seven collinear starts. The list's distances and energies, per magnetic atom, are from rougher runs with fewer k-points, on the structure relaxed from parallel spins. With the two compared states relaxed and with the full k-points, this state lies 13.1 meV per magnetic atom below parallel spins. The list leaves out further states, from +28 up. The atoms that count as magnetic here are all of the Mn and 2/3 of the Ni."]}}